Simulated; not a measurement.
{"material": "amorphous SiO₂/largely crystalline HfO₂ with an oxide layer of 75% Nb and 25% B", "family": "dipole layers between amorphous silica and largely crystalline hafnia", "design": {"dopant": "Nb", "codopant": "B", "share": 25}, "added_cations_1e14_per_cm2": {"B": 1.81, "Nb": 5.44}, "method": "Learned potentials made this structure. NEP89 quenched the two films, and PET-MAD relaxed them, and then, with every mass set to 25 u, melted the middle of the stack at 5000 K, held it at 3200 K for 4.5 ps, cooled it to 1400 K in 9 ps and then to 100 K, and relaxed it. r²SCAN at 500 eV (PAW, Γ point, dipole correction) then relaxed it for up to 12 steps, towards 0.12 eV/Å. Atoms tagged 0 stayed where the potentials put them, and those tagged 2 moved as one body. The undoped stacks' and crystalline oxides' values were calculated beforehand in the DFT code, with the same PAW files. A threshold shift is the vacuum step of a blank, which is the same stack with a layer of HfO₂, less this stack's.", "check_against_measurements": "This method missed its check: for six elements, differences between mean shifts were 0.32 V off, where 0.25 was allowed and predicting no change gives 0.44. That supports a large change's direction, and not its size. The other quantities are unchecked. No measured shift was compared for B. No measured shift was compared for Nb.", "limits": "There is no silicon channel, gate metal or fixed charge, and the layer was put at the interface by hand. The potentials have no explicit long-range electrostatics. PET-MAD's energies favour large dipoles more than r²SCAN's do, so it probably exaggerates differences between layers. The slab's free faces can set its gap. The melt's height is fixed by an assumed volume for each oxide, which the added thickness mostly repeats.", "note": "This is one small glass. Its step scatters from glass to glass by 0.6 to 1.2 V, depending on the layer, so only the mean of many is a prediction. A state's shares are as the DFT code divides it among the atoms, and another division would give other shares.", "zero_of_the_shifts": "The blank only adds HfO₂ to HfO₂, which should shift nothing, yet its vacuum step lies 0.26 ± 0.05 V from that of the stack with no layer, for an unknown cause. So the zero of these shifts is unsure by about that much, and those from the blank were mostly more negative than the measured ones. This layer's mean shift is negative from the blank and positive from the stack with no layer, so the calculation doesn't show which way it moves a threshold.", "threshold_shift_of_all_cells_V": {"mean": -0.247, "standard_error": 0.063, "cells": 122, "mean_from_the_stack_with_no_layer": 0.011}, "r2SCAN": {"vacuum_step_hafnia_less_silica_eV": -0.474, "slab_gap_eV": 2.582, "highest_filled_state_shares": {"O": 0.95, "Si": 0.0, "Hf": 0.05, "Nb": 0.0, "B": 0.0}, "lowest_empty_state_shares": {"O": 0.31, "Si": 0.01, "Hf": 0.01, "Nb": 0.67, "B": 0.0}, "threshold_shift_V": -0.802, "largest_force_left_eV_per_angstrom": 0.108, "dopants": {"B": {"effective_coordination_number": 2.87, "oxygen_bond_angstrom": 1.364, "share_of_its_oxygens_on_Si": 0.33, "share_of_its_oxygens_on_Hf": 0.67}, "Nb": {"effective_coordination_number": 4.85, "oxygen_bond_angstrom": 1.926, "share_of_its_oxygens_on_Si": 0.36, "share_of_its_oxygens_on_Hf": 0.4}}, "Si_O_Si_bridges": 42, "oxygens_on_one_Si": 12, "O_O_bonds": 0}, "structure_from_the_learned_potentials": {"cell_angstrom": [10.5, 10.5, 30.0], "elements": "O O O O O O Si O Si Si Si O O O O O Si Si Si O O O O O O Si Si Si O O O Si O O O O Si O O O O Si O O O O Si Si O O Si Si O O Si O O O O O Si Si Si Si O O O Si O O O Si O O Hf O O Hf Hf Hf O O O Hf O O O O Hf O O O Hf O O Hf O O O O Hf O Hf O O Hf O O O O O O Hf Hf Hf O Hf Hf O O O Hf Hf O Hf O O O Hf O Hf O O O O O O O O Hf Hf O O Hf O O Nb O O Nb O O O Nb O O O O O B O O Nb O Nb B O O O Nb", "tags": "01000110010010111010110110011101111010000110111101110000110000011010101022221112112112212212212122211122122221112211111112221112121121212122221111111111111111111111111111", "positions_angstrom": [[2.609, 7.785, 8.477], [6.303, 5.988, 11.776], [5.663, 5.964, 8.694], [4.306, 8.141, 6.528], [8.296, 1.01, 6.365], [3.352, 6.25, 11.73], [8.155, 2.718, 15.438], [8.242, 5.737, 7.689], [5.286, 4.387, 8.628], [8.935, 4.14, 11.464], [10.488, 8.053, 6.642], [6.395, 3.799, 7.618], [1.183, 5.329, 12.674], [2.153, 3.563, 5.908], [5.214, 3.956, 10.182], [1.235, 9.687, 9.746], [1.838, 5.74, 11.262], [8.825, 5.439, 6.202], [1.27, 8.11, 9.321], [3.838, 4.085, 7.966], [4.62, 0.735, 10.524], [0.496, 0.577, 13.954], [0.274, 1.742, 6.198], [8.292, 0.023, 13.069], [4.263, 9.2, 12.385], [6.728, 1.001, 6.695], [0.624, 3.317, 6.443], [4.227, 0.323, 12.047], [7.81, 7.054, 9.868], [9.529, 10.337, 10.863], [6.477, 1.127, 8.323], [5.775, 0.197, 9.5], [1.292, 5.094, 15.54], [6.944, 10.181, 10.539], [5.182, 3.716, 12.789], [6.797, 8.0, 7.713], [0.626, 3.431, 9.589], [1.538, 8.068, 6.125], [9.853, 0.628, 8.393], [2.889, 5.972, 6.453], [6.051, 10.086, 6.272], [1.958, 1.208, 13.786], [0.827, 1.859, 10.047], [4.785, 4.361, 5.549], [5.336, 1.052, 12.99], [1.726, 4.437, 10.286], [5.655, 2.461, 13.71], [0.123, 0.389, 9.791], [9.567, 6.902, 5.904], [9.638, 3.877, 10.048], [8.157, 9.838, 11.587], [7.725, 6.785, 11.44], [9.976, 4.324, 5.873], [4.895, 9.647, 8.593], [7.15, 6.618, 8.506], [6.222, 2.207, 5.712], [1.776, 2.818, 13.931], [1.186, 7.079, 10.577], [7.487, 4.775, 5.439], [0.604, 3.731, 7.997], [3.409, 4.463, 6.432], [5.507, 8.925, 7.275], [6.265, 3.812, 5.998], [5.99, 4.373, 11.544], [2.203, 7.617, 14.034], [0.049, 7.833, 8.294], [9.775, 3.383, 12.6], [2.859, 7.511, 6.893], [7.415, 3.616, 11.396], [9.984, 9.557, 6.294], [7.954, 8.262, 12.04], [9.77, 0.587, 6.786], [8.898, 3.76, 22.546], [1.906, 9.012, 22.553], [7.149, 10.425, 23.032], [3.649, 1.366, 24.561], [0.359, 3.843, 18.861], [3.973, 0.766, 19.024], [1.816, 9.12, 20.464], [5.4, 2.512, 24.134], [3.668, 10.111, 20.866], [3.418, 4.016, 17.809], [3.654, 9.057, 24.512], [8.98, 8.799, 20.485], [1.943, 0.013, 18.852], [1.902, 6.29, 22.744], [7.152, 6.616, 24.556], [7.139, 7.778, 20.659], [7.15, 5.175, 23.03], [1.901, 3.762, 22.549], [9.561, 3.502, 15.237], [5.404, 3.758, 22.548], [3.65, 10.424, 23.035], [10.232, 8.554, 14.213], [8.9, 9.009, 22.55], [7.17, 6.261, 19.212], [0.152, 6.616, 24.558], [5.399, 1.038, 22.746], [7.151, 1.367, 24.556], [4.767, 6.859, 14.51], [8.975, 3.588, 20.26], [7.22, 2.423, 20.53], [8.9, 2.513, 24.132], [3.652, 3.807, 24.506], [8.482, 9.786, 18.605], [1.903, 7.761, 24.136], [1.901, 1.039, 22.745], [0.15, 1.367, 24.559], [3.652, 6.614, 24.557], [8.67, 4.894, 18.821], [7.43, 10.344, 20.905], [5.583, 10.003, 19.116], [0.151, 10.426, 23.034], [3.651, 5.175, 23.03], [0.016, 5.964, 19.271], [9.736, 5.891, 14.218], [5.368, 3.664, 20.48], [1.521, 3.996, 17.305], [10.279, 9.93, 16.626], [1.734, 5.976, 18.288], [0.392, 7.699, 20.393], [5.402, 7.762, 24.132], [1.901, 2.512, 24.134], [0.15, 9.058, 24.51], [5.179, 8.553, 20.44], [4.021, 2.242, 20.211], [3.909, 1.457, 17.036], [8.901, 1.036, 22.744], [3.727, 5.985, 18.769], [5.399, 9.01, 22.547], [0.206, 0.752, 17.982], [5.368, 7.136, 19.056], [5.402, 6.287, 22.742], [10.329, 5.009, 20.972], [7.148, 9.058, 24.506], [5.718, 4.657, 18.668], [7.151, 3.809, 24.508], [3.994, 6.637, 16.802], [0.148, 3.809, 24.505], [0.15, 5.177, 23.031], [8.901, 7.762, 24.135], [8.902, 6.288, 22.744], [3.966, 5.083, 20.705], [5.336, 3.418, 17.064], [5.92, 1.82, 18.442], [8.896, 5.735, 11.774], [9.374, 10.265, 14.639], [7.276, 3.241, 16.645], [5.244, 4.908, 15.754], [0.415, 6.993, 14.953], [8.986, 7.346, 19.016], [4.776, 2.334, 15.124], [3.229, 7.75, 19.958], [8.611, 8.359, 17.126], [8.027, 9.107, 15.545], [10.159, 7.224, 16.674], [2.983, 0.695, 14.962], [7.165, 4.943, 20.888], [1.078, 2.08, 16.93], [4.669, 6.127, 15.776], [7.273, 7.157, 17.24], [7.192, 2.684, 14.107], [0.372, 4.121, 13.989], [0.033, 10.195, 20.837], [3.744, 7.497, 13.131], [3.842, 1.423, 15.701], [9.116, 1.748, 19.032], [2.722, 0.837, 12.394], [8.656, 1.201, 15.69], [7.328, 0.906, 19.334]]}, "structure_after_r2SCAN": {"cell_angstrom": [10.5, 10.5, 30.0], "elements": "O O O O O O Si O Si Si Si O O O O O Si Si Si O O O O O O Si Si Si O O O Si O O O O Si O O O O Si O O O O Si Si O O Si Si O O Si O O O O O Si Si Si Si O O O Si O O O Si O O Hf O O Hf Hf Hf O O O Hf O O O O Hf O O O Hf O O Hf O O O O Hf O Hf O O Hf O O O O O O Hf Hf Hf O Hf Hf O O O Hf Hf O Hf O O O Hf O Hf O O O O O O O O Hf Hf O O Hf O O Nb O O Nb O O O Nb O O O O O B O O Nb O Nb B O O O Nb", "tags": "01000110010010111010110110011101111010000110111101110000110000011010101022221112112112212212212122211122122221112211111112221112121121212122221111111111111111111111111111", "positions_angstrom": [[2.609, 7.785, 8.477], [6.305, 6.051, 11.728], [5.663, 5.964, 8.694], [4.306, 8.141, 6.528], [8.296, 1.01, 6.365], [3.335, 6.328, 11.732], [8.112, 2.923, 15.465], [8.242, 5.737, 7.689], [5.286, 4.387, 8.628], [8.938, 4.168, 11.507], [10.488, 8.053, 6.642], [6.395, 3.799, 7.618], [1.145, 5.35, 12.62], [2.153, 3.563, 5.908], [5.217, 3.965, 10.176], [1.256, 9.714, 9.717], [1.843, 5.786, 11.247], [8.825, 5.439, 6.202], [1.27, 8.131, 9.314], [3.838, 4.085, 7.966], [4.638, 0.81, 10.52], [0.539, 0.739, 13.874], [0.274, 1.742, 6.198], [8.305, 0.129, 13.013], [4.192, 9.372, 12.377], [6.728, 1.001, 6.695], [0.624, 3.317, 6.443], [4.235, 0.494, 12.068], [7.84, 7.054, 9.853], [9.546, 10.35, 10.834], [6.477, 1.127, 8.323], [5.768, 0.21, 9.503], [1.267, 5.308, 15.57], [6.94, 10.196, 10.532], [5.15, 3.847, 12.764], [6.797, 8.0, 7.713], [0.648, 3.462, 9.598], [1.538, 8.068, 6.125], [9.853, 0.628, 8.393], [2.889, 5.972, 6.453], [6.051, 10.086, 6.272], [1.973, 1.444, 13.824], [0.844, 1.882, 10.037], [4.785, 4.361, 5.549], [5.364, 1.195, 13.012], [1.757, 4.49, 10.248], [5.618, 2.628, 13.721], [0.142, 0.413, 9.782], [9.567, 6.902, 5.904], [9.676, 3.899, 10.106], [8.172, 9.884, 11.569], [7.743, 6.827, 11.432], [9.976, 4.324, 5.873], [4.895, 9.647, 8.593], [7.15, 6.618, 8.506], [6.222, 2.207, 5.712], [1.713, 3.032, 14.031], [1.171, 7.122, 10.577], [7.487, 4.775, 5.439], [0.604, 3.731, 7.997], [3.409, 4.463, 6.432], [5.507, 8.925, 7.275], [6.265, 3.812, 5.998], [5.992, 4.44, 11.52], [2.207, 7.718, 14.024], [0.049, 7.833, 8.294], [9.724, 3.438, 12.699], [2.859, 7.511, 6.893], [7.411, 3.666, 11.39], [9.984, 9.557, 6.294], [7.981, 8.308, 12.02], [9.77, 0.587, 6.786], [8.877, 4.257, 22.475], [1.884, 9.508, 22.482], [7.127, 10.922, 22.96], [3.627, 1.862, 24.489], [0.293, 4.264, 18.898], [3.865, 1.316, 19.132], [1.798, 9.551, 20.406], [5.379, 3.009, 24.063], [3.644, 10.563, 20.816], [3.407, 4.301, 17.838], [3.632, 9.553, 24.44], [8.942, 9.268, 20.428], [1.905, 0.448, 18.834], [1.88, 6.786, 22.672], [7.13, 7.113, 24.485], [7.076, 8.263, 20.606], [7.129, 5.672, 22.959], [1.88, 4.258, 22.478], [9.404, 3.885, 15.29], [5.382, 4.255, 22.476], [3.628, 10.921, 22.964], [10.3, 8.764, 14.314], [8.879, 9.506, 22.479], [7.1, 6.7, 19.178], [0.13, 7.113, 24.487], [5.377, 1.535, 22.675], [7.129, 1.863, 24.485], [4.832, 7.091, 14.414], [8.99, 4.086, 20.214], [7.259, 2.881, 20.585], [8.878, 3.01, 24.06], [3.63, 4.304, 24.434], [8.452, 10.252, 18.534], [1.881, 8.257, 24.065], [1.879, 1.536, 22.674], [0.128, 1.864, 24.487], [3.631, 7.111, 24.485], [8.626, 5.352, 18.735], [7.421, 10.825, 20.836], [5.552, 10.578, 19.08], [0.129, 10.923, 22.963], [3.629, 5.672, 22.959], [-0.027, 6.438, 19.136], [9.834, 6.18, 14.184], [5.323, 4.05, 20.404], [1.504, 4.306, 17.377], [10.283, 10.175, 16.631], [1.74, 6.332, 18.224], [0.366, 8.177, 20.237], [5.38, 8.258, 24.061], [1.879, 3.009, 24.063], [0.128, 9.554, 24.438], [5.164, 9.048, 20.346], [3.807, 2.737, 20.394], [3.974, 1.784, 17.061], [8.879, 1.533, 22.672], [3.73, 6.427, 18.733], [5.377, 9.507, 22.476], [0.102, 1.047, 18.007], [5.339, 7.663, 18.926], [5.38, 6.784, 22.67], [10.272, 5.574, 20.89], [7.126, 9.555, 24.435], [5.677, 5.141, 18.582], [7.129, 4.306, 24.437], [4.004, 6.908, 16.689], [0.126, 4.305, 24.434], [0.129, 5.673, 22.96], [8.88, 8.258, 24.064], [8.88, 6.785, 22.673], [3.98, 5.546, 20.608], [5.286, 3.765, 17.064], [5.697, 2.508, 18.767], [8.89, 5.767, 11.801], [9.408, 10.475, 14.59], [7.191, 3.187, 16.742], [5.368, 5.209, 15.716], [0.462, 7.212, 15.082], [8.897, 7.801, 19.002], [4.689, 2.623, 15.086], [3.216, 8.195, 19.907], [8.594, 8.73, 17.116], [8.016, 9.402, 15.491], [10.119, 7.46, 16.771], [2.947, 0.941, 15.046], [7.127, 5.403, 20.816], [0.98, 2.414, 16.999], [4.738, 6.404, 15.707], [7.252, 7.537, 17.174], [7.14, 2.878, 14.148], [0.301, 4.327, 14.032], [-0.007, 10.662, 20.733], [3.721, 7.644, 13.082], [3.822, 1.704, 15.736], [9.057, 2.197, 18.988], [2.781, 1.118, 12.441], [8.788, 1.463, 15.605], [7.268, 1.436, 19.341]]}, "run_times": ["melt and quench of 2 cells with the learned potential PET-MAD, 64 runs (170 atoms): 2,084 to 5,626 s each on 4 vCPUs (AMD EPYC, Intel Xeon).", "r²SCAN relaxation, 126 runs (170 atoms): 123 to 1,141 s each on 16 vCPUs (AMD EPYC, Intel Xeon).", "HSE06 single point, 4 runs (170 atoms): 560 to 1,243 s each on 16 vCPUs (Intel Xeon)."]}